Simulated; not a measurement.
{"fragment": "SiHCH3", "formula": "SiCH4", "face": "tetragonal WSi₂(112)", "about": "Part of a network of reactions for the thermal atomic layer deposition of WSi2 on itself. The slab was cut from the crystal at rev-vdW-DF2's lattice (a = 3.226, c = 7.858 Å), and is 8.4 Å thick, with its lowest 57% of atoms held and Si outermost. In rev-vdW-DF2 it had the lowest surface energy of 19 endings of 9 low-index faces that aren't polar, each in its smallest cell, at chemical potentials midway between those of the film's equilibria with its two neighbouring solids. In rev-vdW-DF2's tests of this slab with Cl, CO and an adatom, a finer k-mesh than the energies' moved an energy of adsorption by up to 0.005 eV (0.3%), a wider cell (where the site was the same) by 0.04 eV (2.4%), and more held layers by 0.09 eV (5.5%), where the percentages are of those energies' mean size. Its outer atoms shift off their symmetric places, in patterns that lie within 0.02 eV a cell of one another. The film is taken to be this form of the crystal, though it may grow in another, or be amorphous.", "method": "Plane-wave PAW DFT. rev-vdW-DF2 made the structures and vibrations, from starts that learned potentials proposed, and r²SCAN+rVV10, optB88-vdW and RPBE are single points on those structures. optB88-vdW is close kin to rev-vdW-DF2, so their agreement shows little, and RPBE has no dispersion, so it binds large fragments too weakly. A star marks what is adsorbed. Each fragment is alone in its cell on a clean face, where a film that grows is crowded and rough. Energies are electronic, with no zero-point energy unless they say so. The slab is W24Si60, with its lowest 48 atoms held, in a cell of 1.24 nm² by 25 Å, with a dipole correction. Its k-mesh is 2×2 shifted for structures and 3×3 for energies, which are extrapolated from a Gaussian smearing of 0.2 eV. Each energy had a search for lower electronic states. rev-vdW-DF2's also tested for a magnet, and the other methods have spin only where it found one. Free molecules and solids were relaxed in rev-vdW-DF2 too, in cells and meshes of their own, and each method has one cutoff for them and the slab. Atoms count as bonded within 1.22 times the sum of their covalent radii plus 0.1 Å, and hollows of different stacking aren't told apart. Wavenumbers are with the slab held still, so by the reduced mass the stretch of a bond to one of its atoms is too low, by up to about half where that atom is much the lighter.", "search": "The learned potential PET-MAD relaxed 40 starts, which were made by docking it at random sites. It then tried 16 changes to the lowest. Another learned potential relaxed 96 more starts. DFT relaxed 5 of the proposed structures.", "known_errors": ["Against 9 binding energies of H, O and small molecules on Ru, Rh and Ir, derived from measurements, the mean absolute error was 0.33 eV (29% of the mean size) in rev-vdW-DF2, 0.49 (43%) in r²SCAN+rVV10, 0.33 (29%) in optB88-vdW and 0.29 (25%) in RPBE. In rev-vdW-DF2, all of them were too strong. RPBE's error is mostly that of NH₃ and two alkanes, which it binds too weakly or not at all. In rev-vdW-DF2, 7 differences between them of over 0.2 eV (0.61 on average) were 25% off, and 100% had the right sign. So rev-vdW-DF2 missed our pass mark (0.2 eV and 25%, with differences under 50% off and 85% right in sign). Trends between faces are barely tested. No measured case had a halogen, a precursor or a large ligand, or was on Mo or a compound.", "A random 75 early fragments were searched again, about three times as hard and from another seed. In rev-vdW-DF2 that found a state over 0.1 eV lower (3% of a mean formation energy) in 6 of them, by at most 0.8 eV. The larger ones among them had had about 50 to 65 starts on PET-MAD, where later ones have 112."], "formation_energy_eV": {"reaction": "CH4(g) + SiH4(g) → SiHCH3* + 2 H2(g)", "rev-vdW-DF2": -0.51, "r²SCAN+rVV10": -0.58, "optB88-vdW": -0.45, "RPBE": 0.1, "range": "0.68 eV, 166% of their mean size (0.13 eV without RPBE)", "signs": "differ, but only by RPBE's"}, "in_rev-vdW-DF2": {"bonded": "Si to 1 Si and 1 W", "bonds_to_the_slab_Å": {"Si5–Si(s)": [2.28], "Si5–W(s)": [2.62]}, "own_bonds_Å": {"C1–H2": 1.1, "C1–H3": 1.1, "C1–H4": 1.1, "C1–Si5": 1.88, "Si5–H6": 1.5}, "bader_charge_e": 0.25, "bader_charges_e": {"C1": -0.72, "H2": 0.02, "H3": 0.02, "H4": 0.02, "Si5": 1.56, "H6": -0.65}, "work_function_eV": {"clean": 4.63, "with_it": 4.46}, "d_band_centre_of_the_bonded_atoms_when_clean_eV": -0.31, "largest_move_of_a_slab_atom_Å": 0.22, "wavenumbers_cm-1": "61 114 160 183 212 311 525 649 687 753 864 1227 1396 1401 2085 2929 3005 3016", "poses_and_their_eV_above_it_on_the_structures_mesh": [["Si to 1 Si and 1 W", 0.0], ["Si to 1 Si and 1 W", 0.03], ["Si to 2 Si", 0.18], ["Si to 1 Si and 1 W", 0.2]], "structure_Å": "C1 0.00 0.00 2.54; H2 -0.91 0.36 2.05; H3 0.61 0.87 2.82; H4 -0.29 -0.53 3.47; Si5 0.97 -1.14 1.41; H6 2.07 -1.82 2.17; W(s) 1.32 -0.73 -1.16; Si(s) -0.17 -2.63 0.11"}, "run_times": ["a search for a fragment's poses with the learned potential PET-MAD (90 atoms): 185 s on 16 vCPUs (AMD EPYC).", "relaxations with a learned potential, and not DFT (90 atoms): 17 s on one shared H100.", "rev-vdW-DF2 relaxation of a slab, 6 runs (84 to 90 atoms): 26 to 200 s each on 16 vCPUs (AMD EPYC).", "rev-vdW-DF2 single point on a slab, with a search for lower electronic states, 3 runs (84 to 90 atoms): 16 to 365 s each on 16 vCPUs (AMD EPYC).", "r²SCAN+rVV10 single point on a slab, with a search for lower electronic states, 2 runs (84 to 90 atoms): 82 to 142 s each on 16 vCPUs (AMD EPYC).", "optB88-vdW single point on a slab, with a search for lower electronic states, 2 runs (84 to 90 atoms): 29 to 42 s each on 16 vCPUs (AMD EPYC).", "RPBE single point on a slab, with a search for lower electronic states, 2 runs (84 to 90 atoms): 19 to 40 s each on 16 vCPUs (AMD EPYC).", "rev-vdW-DF2 force constants of an adsorbate by finite differences in the DFT code (90 atoms): 610 s on 16 vCPUs (AMD EPYC)."]}